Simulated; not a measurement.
{"formula": "Hf2InC", "space_group": "P6_3/mmc", "property": "orbital make-up of the electronic states", "method": {"name": "r²SCAN, with Löwdin's projections of the states", "program": "our DFT code", "known_error": "In our tests on 61 crystals, our DFT code and VASP agreed within 0.05 eV on a centre and 1 point on a share nine times in ten, but another choice of orbitals often changes a share by 10 to 60% of itself, and typically moves a centre by 0.1 eV, or by 0.3 for an early metal's d and 0.7 for a metal's p."}, "notes": ["Our DFT code projects the states on free atoms' orbitals, made orthogonal by Löwdin's method, and our own script averages over energy, so counts and shares are approximate.", "A shell's centre is the mean energy of the middle 80% of its filled states, over all its element's atoms, and its marks are the means around their 10% and 90% points. Its count includes its share of the bonds, so a formally empty shell has one too.", "Energies are from the Fermi level, and states are counted down to −17 eV. A shell may have gaps between its marks, so its centre is a mean and needn't be a level. Weight in a distant band can pull a mark far out, and the centre too.", "Densities of states are of both spins, and are converged to about 5%, except beside narrow peaks and in dips. Those at the Fermi level are averaged over about 0.1 eV, so beside a steep edge they take in its tail.", "The rest of the states lies in shells that aren't named, such as most elements' outer s, or in no orbital, as between the atoms. Most metals' empty p shells aren't projected on, so their neighbours' counts and shares take in part of that weight.", "These states are calculated without spin–orbit coupling, which would split Hf 5d and In 5p."], "structure": {"cell": {"a": 3.315, "c": 14.784}, "sites": [["Hf", "4f", "1/3", "2/3", 0.5825], ["In", "2c", "1/3", "2/3", 0.25], ["C", "2a", 0, 0, 0]], "relaxed_in": "r²SCAN", "starting_structure": "a calculated one from the Materials Project"}, "values": {"filled_shells": {"Hf 5d": {"electrons_per_atom": 2.9, "centre_eV": -2.76, "lower_mark_eV": null, "upper_mark_eV": -0.6}, "In 5s": {"electrons_per_atom": 1.1, "centre_eV": -5.44, "lower_mark_eV": -8.1, "upper_mark_eV": -2.3}, "In 5p": {"electrons_per_atom": 2.2, "centre_eV": -2.57, "lower_mark_eV": -6.7, "upper_mark_eV": -0.8}, "C 2p": {"electrons_per_atom": 3.3, "centre_eV": -3.63, "lower_mark_eV": -5.3, "upper_mark_eV": -2.4}}, "states_at_the_fermi_level_per_eV_per_atom": 0.23, "mean_states_per_eV_per_atom_in_ranges_from_the_fermi_level": {"−1.5 to 0 eV": 0.52, "−0.3 to 0 eV": 0.25, "0 to 0.3 eV": 0.22, "0 to 1.5 eV": 0.31}, "shares_at_the_fermi_level_percent": {"Hf 5d": 79, "In 5p": 11, "In 5s": 3, "C 2p": 3, "the rest": 4}, "states_at_the_fermi_level_per_eV_per_atom_of_its_element": {"Hf 5d": 0.37, "In 5s": 0.029, "In 5p": 0.1, "C 2p": 0.028}}, "ground_state": {"method": "r²SCAN", "program": "our DFT code", "energy_above_hull_meV_per_atom": 0, "magnetic_order": "none"}, "notes_on_the_results": {"notes": ["Part of Hf 5d lies far down, among the s bands, which pull its lower mark down to −8.0 eV, so that isn't given as a value.", "Within 1.5 eV of the Fermi level the density of states, per eV and atom and averaged over about 0.1 eV, is highest (0.90) at the lower end of that range. Within 1.5 eV of the Fermi level it is lowest (0.22) at +0.15 eV."]}, "run_times": {"this_property": ["Our DFT code, r²SCAN single point with density of states (8 atoms, 432 k-points, 2,645-point k-mesh for the density of states): 24 s on 4 vCPUs (AMD EPYC)."]}}